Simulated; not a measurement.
{"formula": "K3AcU2O9", "space_group": "P-3m1", "property": "effective masses", "method": {"name": "r²SCAN without spin–orbit coupling or phonons, as the bare bands' conductivity masses, averaged over each edge's carriers at 300 K", "program": "The DFT code and BoltzTraP2 26.3.1"}, "notes": ["A carrier's mass is the harmonic mean over directions.", "The distance to the next band is the least at one k-point, among the states within 0.1 eV of the edge.", "A density-of-states mass gives the effective density of states at 300 K, and can lie under the conductivity mass where a band isn't parabolic.", "Values are capped at 50 mₑ. A heavier mass is only rough, and the interpolation's noise can make it far too light.", "In reality an actinide's 5f bands are much changed by spin–orbit coupling and by correlation, which are left out, so the figures for any edge that is made of them are only a rough guide.", "The remaining notes are on the crystal's structure and ground state.", "Where empty 5f levels set the gap, that in r²SCAN can be far narrower than a hybrid functional's, and we haven't tested it against measurement.", "With spin–orbit coupling a gap in r²SCAN is usually too narrow, so it needn't be nearer the real one than the gap without."], "caution": "Some of these results are doubtful; see the notes after them.", "values": {"electron_mass_mₑ": "over 50", "electron_masses_by_direction_mₑ": {"in the ab plane": "over 50", "along c": "over 50"}, "electron_density_of_states_mass_mₑ": 24, "effective_density_of_conduction_states_at_300_K_per_cm3": 2.9e+21, "conduction_bottom_at": "A", "distance_to_the_next_conduction_band_eV": 0.0, "hole_mass_mₑ": 1.0, "hole_masses_by_direction_mₑ": {"in the ab plane": 1.1, "along c": 0.97}, "hole_density_of_states_mass_mₑ": 2.5, "effective_density_of_valence_states_at_300_K_per_cm3": 1e+20, "valence_top_at": "Γ", "distance_to_the_next_valence_band_eV": 0.0}, "structure": {"cell": {"a": 6.226, "c": 7.733}, "sites": [["K", "1a", 0, 0, 0], ["K", "2d", "1/3", "2/3", 0.3231], ["Ac", "1b", 0, 0, 0.5], ["U", "2d", "1/3", "2/3", 0.8431], ["O", "3e", 0.5, 0, 0], ["O", "6i", 0.1802, 0.8198, 0.6932]], "relaxed_in": "r²SCAN", "starting_structure": "a calculated one from the Alexandria database"}, "ground_state": {"method": "r²SCAN", "program": "dft", "energy_above_hull_meV_per_atom": 36, "magnetic_order": "none"}, "notes_on_the_results": {"notes": ["Electrons, whose edge lies at A: 74 mₑ in the ab plane and 190 along c, with a harmonic mean of 94. Their density-of-states mass, with all bands and valleys, is 23.9 mₑ. At the edge's own wavevector, the next band lies 0.08 eV higher. Among the states within 0.1 eV of the edge, that vertical distance falls to zero.", "Two bands meet at the valence top, to within 5 meV."], "on_the_method": {"known_error": "We have no test on bands as narrow as its electrons', whose masses depend strongly on the functional, and whose real carriers often hop as small polarons."}}, "run_times": {"this_property": ["r²SCAN single point with band energies (15 atoms, 36 k-points, bands at 38 k-points): 42 s on 4 vCPUs (Intel Xeon).", "r²SCAN single point with band energies, 5 runs (15 atoms, 36 k-points): from 14 s (bands at 259 k-points) to 47 s (bands at 320 k-points) on 16 vCPUs, summing to 2.5 min.", "BoltzTraP2, band interpolation and Boltzmann transport (15 atoms, 7 bands, 732 irreducible k-points): 24 s on 4 vCPUs (AMD EPYC).", "Together these used 44 vCPU-minutes."]}}